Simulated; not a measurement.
{"formula": "Mg3CuZn2", "space_group": "Cmmm", "property": "orbital make-up of the electronic states", "method": {"name": "r²SCAN, with Löwdin's projections of the states", "program": "our DFT code", "known_error": "In our tests on 61 crystals, our DFT code and VASP agreed within 0.05 eV on a centre and 1 point on a share nine times in ten, but another choice of orbitals often changes a share by 10 to 60% of itself, and typically moves a centre by 0.1 eV, or by 0.3 for an early metal's d and 0.7 for a metal's p."}, "notes": ["Our DFT code projects the states on free atoms' orbitals, made orthogonal by Löwdin's method, and our own script averages over energy, so counts and shares are approximate.", "A shell's centre is the mean energy of the middle 80% of its filled states, over all its element's atoms, and its marks are the means around their 10% and 90% points. Its count includes its share of the bonds, so a formally empty shell has one too.", "In our tests against measurement (in arXiv:1505.05245 and arXiv:2007.11150), r²SCAN put the d states of Zn and Cd 1.6 to 3.2 eV too high.", "Energies are from the Fermi level, and states are counted down to −12 eV, or −17 for Zn 3d. A shell may have gaps between its marks, so its centre is a mean and needn't be a level. Weight in a distant band can pull a mark far out, and the centre too.", "Densities of states are of both spins, and are converged to about 5%, except beside narrow peaks and in dips. Those at the Fermi level are averaged over about 0.1 eV, so beside a steep edge they take in its tail."], "caution": "Some of these results are doubtful; see the notes after them.", "structure": {"cell": {"a": 4.598, "b": 13.778, "c": 3.135}, "sites": [["Mg", "2a", 0, 0, 0], ["Mg", "4i", 0, 0.3401, 0], ["Cu", "2c", 0.5, 0, 0.5], ["Zn", "4j", 0, 0.17, 0.5]], "relaxed_in": "r²SCAN", "starting_structure": "a calculated one from the Alexandria database"}, "values": {"filled_shells": {"Cu 3d": {"electrons_per_atom": 9.9, "centre_eV": -3.24, "lower_mark_eV": -3.7, "upper_mark_eV": -2.7}, "Zn 3d": {"electrons_per_atom": 10.0, "centre_eV": -7.76, "lower_mark_eV": -7.9, "upper_mark_eV": -7.6}}, "states_at_the_fermi_level_per_eV_per_atom": 0.3, "mean_states_per_eV_per_atom_in_ranges_from_the_fermi_level": {"−1.5 to 0 eV": 0.29, "−0.3 to 0 eV": 0.28, "0 to 0.3 eV": 0.28, "0 to 1.5 eV": 0.29}, "shares_at_the_fermi_level_percent": {"Cu 3d": 3, "the rest": 97}, "states_at_the_fermi_level_per_eV_per_atom_of_its_element": {"Cu 3d": 0.053, "Zn 3d": 0.004}}, "ground_state": {"method": "r²SCAN", "program": "our DFT code", "energy_above_hull_meV_per_atom": 81, "magnetic_order": "none"}, "notes_on_the_results": {"notes": ["Within 1.5 eV of the Fermi level the density of states, per eV and atom and averaged over about 0.1 eV, is highest (0.33) at +1.10 eV. Within 1.5 eV of the Fermi level it is lowest (0.27) at −0.40 eV.", "The rest of the states lies in shells that aren't named, such as most elements' outer s, or in no orbital, as between the atoms. At the Fermi level it is so large that the named shells are a poor description. Most metals' empty p shells aren't projected on, so their neighbours' counts and shares take in part of that weight."]}, "run_times": {"this_property": ["Our DFT code, r²SCAN single point with density of states (6 atoms, 704 k-points, 4,725-point k-mesh for the density of states): 17 s on 16 vCPUs (AMD EPYC)."]}}